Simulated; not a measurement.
{"formula": "Sc3Zr3FeTe2", "space_group": "P-62m", "property": "phonon-limited electrical resistivity", "method": {"name": "An attempt at harmonic phonons and their coupling to each spin's electrons by linear response in PBEsol, without spin–orbit coupling", "program": "dft", "known_error": "It leaves out magnons and disorder of the spins, and in our tests it gave 0.24 to 0.79 times the measured resistivities of seven magnets that are ordered at 300 K, and Fe's current a polarisation of 21%, against 77% measured in a film (arXiv:2412.20531)."}, "notes": ["It's in PBEsol since we don't run r²SCAN's linear response on magnets.", "The remaining notes are on the crystal's structure and ground state.", "A non-collinear magnetic order, of which none was calculated, may be lower.", "r²SCAN can give a metal moments that are too large, or that the real one lacks, and can choose the wrong order."], "caution": "The crystal's structure or ground state is in some doubt; see the notes after the results.", "structure": {"cell": {"a": 7.791, "c": 3.731}, "sites": [["Sc", "3f", 0.396, 0, 0], ["Zr", "3g", 0.7629, 0, 0.5], ["Fe", "1a", 0, 0, 0], ["Te", "2d", "1/3", "2/3", 0.5]], "relaxed_in": "r²SCAN", "starting_structure": "a calculated one from the Open Quantum Materials Database"}, "values": {"resistivity_300K_microohm_cm": null}, "ground_state": {"method": "r²SCAN", "program": "dft", "energy_above_hull_meV_per_atom": 35, "magnetic_order": "antiferromagnetic"}, "notes_on_the_results": {"notes": ["No value is given. PBEsol loses its moments, so the response would be of another state than the ground state's. Either state may be the real one.", "The remaining notes are on the crystal's structure and ground state.", "In its magnetic order, a distortion shifts atoms by up to 0.04 Å, which is averaged out in the structure that is given."]}, "run_times": {"this_property": ["PBEsol single point (36 atoms, 18 k-points, spin-polarised): 68 s on 4 vCPUs (Intel Xeon).", "PBEsol single point (36 atoms, 196 k-points, spin-polarised): 4.1 min on 16 vCPUs (Intel Xeon).", "PBEsol relaxation, 2 runs (36 atoms): 60 s (75 k-points, 6 steps) and 89 s (196 k-points, 3 steps) on 16 vCPUs (Intel Xeon).", "Together these used 1.8 vCPU-hours."]}}